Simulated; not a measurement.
{"formula": "YbBeF4", "space_group": "P2_1/c", "property": "band gap under pressure", "method": {"name": "r²SCAN, from cells of slightly less and more volume with the shape and atoms relaxed, at 0 K", "program": "dft", "known_error": "In our tests of r²SCAN on nine mostly stiff crystals without moments, the gap's dE/d ln V was on average 1.0 eV from the measured one and its dE/dP 7 meV per GPa, though a soft crystal's error per GPa can be many times that."}, "notes": ["The remaining notes are on the crystal's structure and ground state.", "r²SCAN binds trivalent Yb too weakly, by about 0.6 eV for each Yb atom beyond its usual error, and divalent YbCl₂ by 0.4, in our tests against measurement.", "r²SCAN puts ytterbium's filled 4f states too high, so the real gap may be much wider than r²SCAN's.", "The ground state's two gaps alone don't show whether spin–orbit coupling has inverted the bands.", "With spin–orbit coupling a gap in r²SCAN is usually too narrow, unless the bands are inverted, so it needn't be nearer the real one than the gap without."], "caution": "Some of these results are doubtful; see the notes after them.", "values": {"gap_slope_with_pressure_meV_per_GPa": 24.1, "gap_slope_with_log_volume_eV": -1.87, "least_direct_gap_slope_with_log_volume_eV": -1.9, "hydrostatic_bulk_modulus_GPa": 77.5}, "structure": {"cell": {"a": 6.34, "b": 6.862, "c": 7.984, "beta": 126.29}, "sites": [["Yb", "4e", 0.1821, 0.1558, 0.278], ["Be", "4e", 0.3107, 0.6617, 0.1977], ["F", "4e", 0.119, 0.662, 0.6139], ["F", "4e", 0.1825, -0.0034, 0.7485], ["F", "4e", 0.3385, 0.6029, 0.0245], ["F", "4e", 0.406, 0.2105, 0.1192]], "relaxed_in": "r²SCAN", "starting_structure": "a calculated one from the Materials Project"}, "ground_state": {"method": "r²SCAN", "program": "dft", "energy_above_hull_meV_per_atom": 0, "band_gap_eV": 0.5, "band_gap_with_spin_orbit_eV": 0.06, "magnetic_order": "none"}, "notes_on_the_results": {"notes": ["With 2% less and more volume (steps of 0.02 in ln V), and the shape and atoms relaxed, the pressure changes by +1.62 and −1.48 GPa, which is a bulk modulus of 77.5 GPa. Each 1% of volume changes a by 0.33%, b by 0.32% and c by 0.25%, and the angles too.", "The r²SCAN gap changes by +40 meV when squeezed and by −35 meV when stretched, so dE/d ln V is −1.87 eV and dE/dP is 24.1 meV per GPa.", "The least direct gap changes by +40 meV when squeezed and by −36 meV when stretched, so its dE/d ln V is −1.90 eV and its dE/dP is 24.5 meV per GPa.", "Spin–orbit coupling more than halves the gap in r²SCAN, so these values, which leave it out, may be far off."]}, "run_times": {"this_property": ["r²SCAN relaxation in a fixed cell, 9 runs (24 atoms, 144 k-points): from 15 s (1 step) to 33 s (4 steps) on 16 vCPUs, summing to 4.0 min.", "r²SCAN single point with band energies, 3 runs (24 atoms, 90 k-points, bands at 60 k-points): 14 to 18 s each on 16 vCPUs (AMD EPYC), summing to 48 s.", "Together these used 76 vCPU-minutes."]}}